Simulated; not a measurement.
{"material": "amorphous SiO₂/largely crystalline HfO₂ with an oxide layer of 75% Mo and 25% V", "family": "dipole layers between amorphous silica and largely crystalline hafnia", "design": {"dopant": "V", "codopant": "Mo", "share": 75}, "added_cations_1e14_per_cm2": {"Mo": 5.44, "V": 1.81}, "method": "Learned potentials made this structure. NEP89 quenched the two films, and PET-MAD relaxed them, and then, with every mass set to 25 u, melted the middle of the stack at 5000 K, held it at 3200 K for 4.5 ps, cooled it to 1400 K in 9 ps and then to 100 K, and relaxed it. r²SCAN at 500 eV (PAW, Γ point, dipole correction) then relaxed it for up to 12 steps, towards 0.12 eV/Å. Atoms tagged 0 stayed where the potentials put them, and those tagged 2 moved as one body. The undoped stacks' and crystalline oxides' values were calculated beforehand in the DFT code, with the same PAW files. A threshold shift is the vacuum step of a blank, which is the same stack with a layer of HfO₂, less this stack's.", "check_against_measurements": "This method missed its check: for six elements, differences between mean shifts were 0.32 V off, where 0.25 was allowed and predicting no change gives 0.44. That supports a large change's direction, and not its size. The other quantities are unchecked. No measured shift was compared for Mo. No measured shift was compared for V.", "limits": "There is no silicon channel, gate metal or fixed charge, and the layer was put at the interface by hand. The potentials have no explicit long-range electrostatics. PET-MAD's energies favour large dipoles more than r²SCAN's do, so it probably exaggerates differences between layers. The slab's free faces can set its gap. The melt's height is fixed by an assumed volume for each oxide, which the added thickness mostly repeats.", "note": "This is one small glass. Its step scatters from glass to glass by 0.6 to 1.2 V, depending on the layer, so only the mean of many is a prediction. A state's shares are as the DFT code divides it among the atoms, and another division would give other shares.", "zero_of_the_shifts": "The blank only adds HfO₂ to HfO₂, which should shift nothing, yet its vacuum step lies 0.26 ± 0.05 V from that of the stack with no layer, for an unknown cause. So the zero of these shifts is unsure by about that much, and those from the blank were mostly more negative than the measured ones. This layer's mean shift is negative from the blank and positive from the stack with no layer, so the calculation doesn't show which way it moves a threshold.", "threshold_shift_of_all_cells_V": {"mean": -0.216, "standard_error": 0.086, "cells": 121, "mean_from_the_stack_with_no_layer": 0.033}, "r2SCAN": {"vacuum_step_hafnia_less_silica_eV": -2.034, "slab_gap_eV": 2.992, "highest_filled_state_shares": {"Si": 0.0, "O": 0.95, "Hf": 0.04, "V": 0.0, "Mo": 0.0}, "lowest_empty_state_shares": {"Si": 0.0, "O": 0.35, "Hf": 0.02, "V": 0.26, "Mo": 0.37}, "threshold_shift_V": 0.561, "largest_force_left_eV_per_angstrom": 0.309, "dopants": {"Mo": {"effective_coordination_number": 4.17, "oxygen_bond_angstrom": 1.798, "share_of_its_oxygens_on_Si": 0.04, "share_of_its_oxygens_on_Hf": 0.5}, "V": {"effective_coordination_number": 3.62, "oxygen_bond_angstrom": 1.717, "share_of_its_oxygens_on_Si": 0.11, "share_of_its_oxygens_on_Hf": 0.11}}, "Si_O_Si_bridges": 47, "oxygens_on_one_Si": 2, "O_O_bonds": 0}, "structure_from_the_learned_potentials": {"cell_angstrom": [10.5, 10.5, 31.0], "elements": "Si Si O O O O O Si O O Si O O O Si O O O Si O O Si Si O O O O Si O O O O Si O Si O Si O Si O O O O O Si O Si Si Si O O Si Si O O O O O O Si O O O O O Si O Si Si O Si O O O O Hf O Hf Hf Hf O O O O O O Hf Hf Hf O O O Hf Hf Hf O O O O O Hf O O O O Hf Hf O O Hf O Hf O O O Hf Hf O O O Hf Hf O O Hf O Hf Hf O Hf O Hf O O O O O O O O O O O O V Mo O O O Mo V O Mo O Mo O O O O O O O O O Mo O O O O O O O O Mo O", "tags": "0001110101000000110010010001101100011110110111111000000001011011000101102221221221121121121221121121222211112222121212121211112221221111111122221111111111111111111111111111111", "positions_angstrom": [[7.484, 8.54, 6.379], [7.099, 0.85, 6.368], [1.597, 6.34, 6.037], [5.445, 0.634, 12.128], [5.456, 4.432, 12.289], [8.139, 0.116, 11.802], [4.735, 9.194, 9.046], [1.872, 9.233, 11.817], [6.748, 2.186, 5.502], [0.344, 9.848, 11.774], [2.865, 2.581, 6.504], [6.34, 3.605, 7.612], [8.898, 7.745, 6.426], [1.711, 3.65, 6.068], [1.023, 4.974, 6.679], [5.766, 0.5, 7.268], [2.81, 5.198, 12.448], [8.112, 4.715, 12.286], [5.43, 6.338, 6.143], [4.28, 2.982, 5.864], [7.044, 2.518, 11.252], [6.027, 9.98, 8.518], [9.657, 0.68, 8.198], [9.975, 1.87, 11.414], [5.428, 6.012, 7.758], [2.886, 7.628, 7.994], [1.308, 4.886, 8.281], [3.902, 4.065, 11.962], [1.32, 6.317, 10.561], [9.919, 5.189, 6.487], [6.602, 0.361, 9.739], [0.169, 5.683, 12.834], [6.574, 5.019, 8.395], [10.076, 2.051, 8.992], [5.82, 3.424, 6.071], [1.6, 2.911, 10.359], [6.795, 0.903, 11.251], [3.603, 2.559, 12.582], [1.563, 6.24, 12.168], [6.456, 7.503, 5.713], [3.641, 1.28, 10.32], [10.029, 4.474, 10.078], [7.07, 8.876, 7.927], [1.858, 7.79, 12.612], [6.831, 4.121, 11.46], [6.658, 4.799, 9.986], [9.062, 5.726, 13.154], [3.878, 1.067, 11.93], [9.646, 0.26, 11.143], [3.097, 2.569, 8.104], [2.08, 8.963, 5.908], [1.762, 10.338, 6.738], [2.645, 7.499, 6.389], [8.332, 1.097, 7.388], [2.472, 10.2, 8.182], [7.482, 9.965, 5.568], [10.321, 6.966, 8.438], [2.455, 8.852, 10.354], [4.007, 6.961, 5.7], [0.447, 5.695, 9.386], [2.872, 10.385, 12.442], [2.395, 1.121, 5.984], [9.523, 10.265, 9.555], [3.887, 3.908, 10.322], [0.201, 0.15, 7.068], [9.241, 6.435, 7.316], [7.943, 5.784, 8.008], [0.004, 2.897, 10.254], [3.154, 8.936, 8.916], [6.042, 8.101, 11.727], [3.046, 2.664, 9.698], [5.884, 4.93, 5.415], [5.532, 4.134, 23.568], [5.534, 7.635, 23.562], [8.06, 0.641, 23.762], [0.153, 7.614, 21.515], [8.057, 7.639, 23.759], [4.275, 0.634, 25.146], [4.923, 0.034, 17.844], [9.525, 4.137, 25.158], [2.805, 7.631, 23.753], [4.508, 3.507, 17.164], [1.373, 5.905, 21.944], [0.285, 0.647, 23.564], [6.767, 4.029, 20.547], [9.388, 6.052, 21.133], [4.277, 4.132, 25.151], [5.229, 0.591, 21.356], [2.65, 9.367, 20.159], [5.565, 2.386, 25.525], [3.91, 4.176, 19.816], [0.281, 4.135, 23.574], [9.526, 7.638, 25.146], [7.727, 5.692, 19.915], [0.028, 4.189, 21.437], [3.126, 2.38, 25.58], [1.404, 9.361, 21.929], [9.48, 2.437, 21.799], [0.317, 9.389, 25.508], [7.636, 7.2, 16.294], [1.694, 9.385, 24.041], [0.283, 7.633, 23.564], [2.809, 0.638, 23.755], [3.127, 9.382, 25.566], [1.379, 7.668, 19.934], [0.001, 0.63, 21.471], [5.068, 4.256, 21.529], [0.459, 0.33, 17.324], [8.376, 5.893, 25.579], [9.529, 0.638, 25.149], [5.536, 0.645, 23.566], [1.69, 2.385, 24.054], [4.042, 5.974, 21.7], [5.565, 9.386, 25.513], [4.184, 2.384, 21.607], [6.942, 5.887, 24.051], [2.585, 2.449, 20.145], [8.057, 4.138, 23.771], [7.013, 7.608, 19.965], [3.127, 5.887, 25.577], [5.377, 7.68, 21.409], [6.944, 9.389, 24.05], [1.706, 2.473, 18.191], [1.406, 0.611, 20.078], [7.852, 9.428, 20.026], [6.849, 1.938, 21.777], [4.274, 7.632, 25.141], [1.689, 5.882, 24.053], [8.378, 9.388, 25.577], [2.67, 5.976, 20.152], [0.316, 5.889, 25.525], [6.941, 2.388, 24.056], [9.2, 2.013, 17.041], [1.46, 2.435, 21.88], [6.665, 9.411, 21.887], [1.401, 4.251, 20.036], [6.588, 5.997, 21.886], [6.008, 5.514, 18.646], [9.434, 9.2, 21.298], [4.074, 9.476, 21.642], [8.378, 2.387, 25.585], [5.565, 5.886, 25.518], [0.317, 2.384, 25.528], [2.806, 4.134, 23.768], [6.812, 7.849, 13.091], [6.083, 7.614, 15.76], [6.649, 0.572, 16.796], [6.03, 6.619, 14.005], [3.725, 0.83, 16.452], [7.978, 2.475, 20.325], [0.558, 2.362, 16.978], [3.962, 7.699, 19.911], [4.549, 5.112, 17.687], [6.132, 10.362, 19.584], [9.6, 5.645, 16.491], [0.137, 4.179, 16.688], [8.526, 9.503, 18.103], [8.908, 5.335, 14.758], [0.153, 6.933, 16.382], [9.091, 3.889, 19.845], [1.402, 1.845, 15.66], [6.436, 8.962, 14.49], [8.498, 7.233, 12.893], [4.946, 6.149, 16.196], [8.432, 0.344, 16.858], [7.153, 2.144, 18.877], [2.93, 5.793, 18.096], [8.77, 5.794, 18.085], [2.902, 9.526, 18.023], [8.894, 0.79, 20.114], [5.376, 8.724, 17.01], [8.869, 10.218, 15.365], [3.899, 0.79, 19.613], [2.091, 10.452, 16.59], [1.926, 9.368, 15.326]]}, "structure_after_r2SCAN": {"cell_angstrom": [10.5, 10.5, 31.0], "elements": "Si Si O O O O O Si O O Si O O O Si O O O Si O O Si Si O O O O Si O O O O Si O Si O Si O Si O O O O O Si O Si Si Si O O Si Si O O O O O O Si O O O O O Si O Si Si O Si O O O O Hf O Hf Hf Hf O O O O O O Hf Hf Hf O O O Hf Hf Hf O O O O O Hf O O O O Hf Hf O O Hf O Hf O O O Hf Hf O O O Hf Hf O O Hf O Hf Hf O Hf O Hf O O O O O O O O O O O O V Mo O O O Mo V O Mo O Mo O O O O O O O O O Mo O O O O O O O O Mo O", "tags": "0001110101000000110010010001101100011110110111111000000001011011000101102221221221121121121221121121222211112222121212121211112221221111111122221111111111111111111111111111111", "positions_angstrom": [[7.484, 8.54, 6.379], [7.099, 0.85, 6.368], [1.597, 6.34, 6.037], [5.47, 0.642, 12.101], [5.5, 4.401, 12.299], [8.152, 0.079, 11.788], [4.735, 9.194, 9.046], [1.893, 9.231, 11.815], [6.748, 2.186, 5.502], [0.369, 9.847, 11.776], [2.865, 2.581, 6.504], [6.34, 3.605, 7.612], [8.898, 7.745, 6.426], [1.711, 3.65, 6.068], [1.023, 4.974, 6.679], [5.766, 0.5, 7.268], [2.88, 5.209, 12.43], [8.154, 4.754, 12.206], [5.43, 6.338, 6.143], [4.28, 2.982, 5.864], [7.102, 2.514, 11.246], [6.027, 9.98, 8.518], [9.657, 0.68, 8.198], [9.988, 1.858, 11.411], [5.428, 6.012, 7.758], [2.886, 7.628, 7.994], [1.308, 4.886, 8.281], [3.947, 4.053, 11.952], [1.374, 6.314, 10.527], [9.919, 5.189, 6.487], [6.621, 0.383, 9.718], [0.25, 5.631, 12.777], [6.574, 5.019, 8.395], [10.076, 2.051, 8.992], [5.82, 3.424, 6.071], [1.613, 2.901, 10.357], [6.818, 0.909, 11.228], [3.629, 2.552, 12.568], [1.631, 6.232, 12.125], [6.456, 7.503, 5.713], [3.658, 1.278, 10.306], [10.052, 4.477, 10.087], [7.07, 8.876, 7.927], [1.892, 7.78, 12.599], [6.859, 4.115, 11.44], [6.646, 4.793, 9.981], [9.136, 5.806, 12.959], [3.903, 1.065, 11.909], [9.674, 0.252, 11.136], [3.097, 2.569, 8.104], [2.08, 8.963, 5.908], [1.762, 10.338, 6.738], [2.645, 7.499, 6.389], [8.332, 1.097, 7.388], [2.472, 10.2, 8.182], [7.482, 9.965, 5.568], [10.321, 6.966, 8.438], [2.461, 8.849, 10.354], [4.007, 6.961, 5.7], [0.457, 5.701, 9.379], [2.911, 10.375, 12.424], [2.395, 1.121, 5.984], [9.543, 10.26, 9.554], [3.913, 3.899, 10.317], [0.201, 0.15, 7.068], [9.241, 6.435, 7.316], [7.943, 5.784, 8.008], [0.017, 2.894, 10.251], [3.154, 8.936, 8.916], [6.391, 8.274, 11.259], [3.06, 2.662, 9.692], [5.884, 4.93, 5.415], [5.576, 4.286, 23.185], [5.578, 7.787, 23.179], [8.104, 0.793, 23.38], [0.256, 7.76, 21.114], [8.101, 7.791, 23.376], [4.32, 0.786, 24.763], [4.992, 0.297, 17.455], [9.569, 4.289, 24.774], [2.85, 7.783, 23.37], [4.748, 3.857, 16.643], [1.488, 6.05, 21.564], [0.329, 0.799, 23.181], [6.721, 4.113, 19.767], [9.457, 6.258, 20.771], [4.321, 4.284, 24.768], [5.261, 0.742, 21.0], [2.695, 9.519, 19.77], [5.61, 2.538, 25.142], [3.938, 4.252, 19.501], [0.325, 4.286, 23.192], [9.57, 7.79, 24.763], [7.764, 5.863, 19.536], [0.115, 4.43, 21.05], [3.17, 2.532, 25.197], [1.461, 9.539, 21.552], [9.526, 2.687, 21.382], [0.361, 9.541, 25.126], [7.708, 7.543, 15.959], [1.738, 9.537, 23.658], [0.328, 7.785, 23.181], [2.854, 0.789, 23.372], [3.171, 9.534, 25.184], [1.496, 7.793, 19.554], [0.045, 0.757, 21.119], [5.215, 4.259, 21.1], [0.462, 0.68, 16.88], [8.42, 6.044, 25.196], [9.573, 0.79, 24.766], [5.58, 0.796, 23.183], [1.734, 2.536, 23.671], [4.201, 6.055, 21.284], [5.609, 9.537, 25.13], [4.166, 2.476, 21.275], [6.986, 6.039, 23.668], [2.616, 2.6, 19.772], [8.101, 4.29, 23.388], [7.04, 7.78, 19.623], [3.171, 6.039, 25.194], [5.429, 7.796, 21.026], [6.988, 9.541, 23.666], [1.823, 2.662, 17.778], [1.362, 0.748, 19.663], [7.87, 9.607, 19.641], [6.746, 2.379, 21.445], [4.318, 7.784, 24.758], [1.733, 6.034, 23.67], [8.422, 9.54, 25.194], [2.813, 6.078, 19.77], [0.36, 6.041, 25.142], [6.986, 2.54, 23.673], [9.341, 2.459, 16.364], [1.472, 2.575, 21.495], [6.708, 9.576, 21.508], [1.445, 4.422, 19.627], [6.707, 6.02, 21.457], [6.042, 5.893, 18.164], [9.561, 9.282, 20.732], [4.126, 9.625, 21.254], [8.422, 2.539, 25.202], [5.609, 6.038, 25.135], [0.362, 2.536, 25.145], [2.85, 4.285, 23.385], [7.123, 8.115, 12.651], [6.215, 7.969, 15.297], [6.642, 1.017, 16.475], [6.294, 6.922, 13.562], [3.732, 1.083, 16.129], [8.095, 2.714, 20.022], [0.698, 2.7, 16.517], [4.043, 7.859, 19.541], [4.687, 5.483, 17.099], [6.187, 10.665, 19.206], [9.742, 5.94, 16.198], [0.387, 4.559, 16.362], [8.614, 10.023, 17.805], [8.893, 5.565, 14.58], [0.212, 7.29, 16.044], [9.16, 4.172, 19.53], [1.516, 2.177, 15.214], [6.647, 9.255, 14.044], [8.743, 7.325, 12.518], [4.972, 6.532, 15.611], [8.454, 0.832, 16.525], [7.848, 2.192, 18.411], [3.073, 5.971, 17.704], [8.863, 6.062, 17.756], [2.884, 9.695, 17.641], [8.651, 0.894, 20.302], [5.445, 9.052, 16.554], [8.803, 10.566, 15.079], [3.9, 0.938, 19.25], [2.105, 10.697, 16.273], [1.901, 9.662, 14.975]]}, "run_times": ["melt and quench of 2 cells with the learned potential PET-MAD, 64 runs (175 atoms): 3,344 to 6,126 s each on 4 vCPUs (AMD EPYC, Intel Xeon).", "r²SCAN relaxation, 128 runs (175 atoms): 108 to 1,922 s each on 16 vCPUs (AMD EPYC, Intel Xeon).", "HSE06 single point, 3 runs (175 atoms): 608 to 1,364 s each on 16 vCPUs (AMD EPYC, Intel Xeon)."]}